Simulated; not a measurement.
{"formula": "Cs3In3(PO4)4", "space_group": "C2/c", "property": "Bader charges", "method": {"name": "r²SCAN, with Bader's analysis of the density", "program": "our DFT code", "known_error": "In our tests on over 100 crystals, our DFT code's and VASP's mean charges of an element differed by 0.01 e in the median, and by about 0.3 e at most, in perchlorates, where our DFT code's match a calculation with all the electrons."}, "notes": ["A Bader charge is not an oxidation state: in a salt it's usually smaller, and in an alloy it also counts how the atoms share the space.", "Our own script averages the atoms' charges, and gives any maximum of the density on a bond between two like atoms of a non-metal or metalloid to those atoms.", "The remaining notes are on the crystal's structure and ground state.", "The gap in r²SCAN is typically 20 to 30% too narrow, by our tests."], "structure": {"cell": {"a": 16.485, "b": 10.112, "c": 9.997, "beta": 91.5}, "sites": [["Cs", "4c", 0.25, 0.25, 0], ["Cs", "8f", 0.1134, 0.0561, 0.6855], ["In", "4e", 0, 0.5842, 0.25], ["In", "8f", 0.1465, 0.3187, 0.3312], ["P", "8f", 0.0108, 0.2855, 0.0613], ["P", "8f", 0.1993, 0.4153, 0.6447], ["O", "8f", 0.0293, 0.4174, 0.3857], ["O", "8f", 0.0379, 0.2927, 0.916], ["O", "8f", 0.0598, 0.185, 0.4263], ["O", "8f", 0.085, 0.2488, 0.1485], ["O", "8f", 0.1164, 0.3633, 0.6841], ["O", "8f", 0.208, 0.419, 0.4915], ["O", "8f", 0.2127, 0.4452, 0.2031], ["O", "8f", 0.2337, 0.1738, 0.2939]], "relaxed_in": "r²SCAN", "starting_structure": "a measured one from the Crystallography Open Database"}, "values": {"mean_charges_e": {"Cs": 0.9, "In": 2.1, "P": 3.87, "O": -1.53}, "mean_basin_volumes_Å3": {"Cs": 35.9, "In": 11.8, "P": 2.9, "O": 16.0}}, "ground_state": {"method": "r²SCAN", "program": "our DFT code", "energy_above_hull_meV_per_atom": 0, "magnetic_order": "none"}, "run_times": {"this_property": ["Our DFT code, r²SCAN single point with Bader charges (52 atoms, 48 k-points): 49 s on 16 vCPUs (AMD EPYC)."]}}